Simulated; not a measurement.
{"material": "amorphous SiO₂/largely crystalline HfO₂ with an oxide layer of 75% Ta and 25% Y", "family": "dipole layers between amorphous silica and largely crystalline hafnia", "design": {"dopant": "Ta", "codopant": "Y", "share": 25}, "added_cations_1e14_per_cm2": {"Ta": 5.44, "Y": 1.81}, "method": "Learned potentials made this structure. NEP89 quenched the two films, and PET-MAD relaxed them, and then, with every mass set to 25 u, melted the middle of the stack at 5000 K, held it at 3200 K for 4.5 ps, cooled it to 1400 K in 9 ps and then to 100 K, and relaxed it. r²SCAN at 500 eV (PAW, Γ point, dipole correction) then relaxed it for up to 12 steps, towards 0.12 eV/Å. Atoms tagged 0 stayed where the potentials put them, and those tagged 2 moved as one body. The undoped stacks' and crystalline oxides' values were calculated beforehand in the DFT code, with the same PAW files. A threshold shift is the vacuum step of a blank, which is the same stack with a layer of HfO₂, less this stack's.", "check_against_measurements": "This method missed its check: for six elements, differences between mean shifts were 0.32 V off, where 0.25 was allowed and predicting no change gives 0.44. That supports a large change's direction, and not its size. The other quantities are unchecked. Measured with Y alone, in other stacks: −0.14 V for 0.1 nm of its oxide, and −0.22 V for 0.7 nm (Zheng et al., IEEE Transactions on Electron Devices, 2022).", "limits": "There is no silicon channel, gate metal or fixed charge, and the layer was put at the interface by hand. The potentials have no explicit long-range electrostatics. PET-MAD's energies favour large dipoles more than r²SCAN's do, so it probably exaggerates differences between layers. The slab's free faces can set its gap. The melt's height is fixed by an assumed volume for each oxide, which the added thickness mostly repeats.", "note": "This is one small glass. Its step scatters from glass to glass by 0.6 to 1.2 V, depending on the layer, so only the mean of many is a prediction. A state's shares are as the DFT code divides it among the atoms, and another division would give other shares.", "zero_of_the_shifts": "The blank only adds HfO₂ to HfO₂, which should shift nothing, yet its vacuum step lies 0.26 ± 0.05 V from that of the stack with no layer, for an unknown cause. So the zero of these shifts is unsure by about that much, and those from the blank were mostly more negative than the measured ones. This layer's mean shift is negative from the blank and positive from the stack with no layer, so the calculation doesn't show which way it moves a threshold.", "threshold_shift_of_all_cells_V": {"mean": -0.207, "standard_error": 0.069, "cells": 126, "mean_from_the_stack_with_no_layer": 0.056}, "r2SCAN": {"vacuum_step_hafnia_less_silica_eV": -1.262, "slab_gap_eV": 3.654, "highest_filled_state_shares": {"O": 0.96, "Si": 0.0, "Hf": 0.03, "Ta": 0.0, "Y": 0.0}, "lowest_empty_state_shares": {"O": 0.37, "Si": 0.0, "Hf": 0.06, "Ta": 0.55, "Y": 0.02}, "threshold_shift_V": -0.323, "largest_force_left_eV_per_angstrom": 0.067, "dopants": {"Ta": {"effective_coordination_number": 4.96, "oxygen_bond_angstrom": 1.937, "share_of_its_oxygens_on_Si": 0.16, "share_of_its_oxygens_on_Hf": 0.6}, "Y": {"effective_coordination_number": 3.72, "oxygen_bond_angstrom": 2.152, "share_of_its_oxygens_on_Si": 0.56, "share_of_its_oxygens_on_Hf": 0.22}}, "Si_O_Si_bridges": 44, "oxygens_on_one_Si": 8, "O_O_bonds": 0}, "structure_from_the_learned_potentials": {"cell_angstrom": [10.5, 10.5, 30.0], "elements": "O O Si O O O O Si O O O Si O O O Si O Si Si O O O O O O O Si O Si Si O O O Si O O Si O Si O Si O O O O Si O O Si O Si O O O O Si O O Si O O Si Si O O Si Si O Si Si O O O Hf O Hf O Hf Hf Hf Hf Hf O O O O O Hf O O O O O O O Hf O Hf O Hf O Hf O O Hf O Hf O Hf O O O Hf O O O O Hf O O O O O Hf O Hf Hf O O O Hf O Hf O O O O Hf O Hf O O O O O O O Ta Ta Ta O O Ta O O O Y O O O O O Ta O O Y O O O Ta", "tags": "01110110011110011111010011011001010100000110011000001100011110110000110111122212122222121112121122212221112212111122212212121121121111112222212111111111111111111111111111", "positions_angstrom": [[8.967, 6.445, 8.451], [7.564, 2.041, 17.734], [0.458, 4.945, 11.574], [5.045, 6.931, 9.834], [9.405, 0.626, 8.337], [9.511, 9.447, 12.943], [9.552, 4.83, 10.673], [9.169, 3.607, 6.582], [5.308, 5.463, 5.623], [1.498, 7.036, 17.26], [8.785, 1.475, 13.323], [8.488, 0.098, 12.504], [5.622, 7.916, 12.056], [7.286, 8.563, 8.214], [1.901, 3.538, 7.864], [3.72, 0.07, 13.287], [0.303, 4.402, 13.137], [2.039, 4.382, 9.291], [9.597, 10.429, 9.79], [2.754, 9.598, 10.0], [4.008, 9.13, 7.703], [3.636, 4.718, 9.421], [6.119, 5.39, 8.056], [0.86, 5.498, 9.124], [4.609, 0.731, 12.096], [6.163, 5.322, 11.512], [3.455, 10.267, 8.699], [6.961, 3.228, 12.775], [2.006, 0.162, 10.978], [6.698, 5.622, 6.504], [3.082, 10.198, 5.541], [0.475, 0.27, 10.575], [2.336, 0.606, 7.875], [6.1, 8.883, 13.236], [7.866, 4.524, 6.157], [8.74, 3.831, 14.629], [9.377, 0.523, 6.71], [7.292, 7.122, 6.148], [1.704, 3.716, 6.261], [3.676, 7.601, 5.408], [1.979, 0.696, 6.28], [2.285, 10.09, 12.522], [7.628, 7.334, 10.479], [3.804, 6.419, 7.588], [4.608, 0.813, 9.222], [10.02, 4.834, 14.522], [5.224, 2.91, 10.813], [8.884, 2.026, 6.257], [8.414, 7.812, 9.125], [9.402, 3.874, 8.167], [4.685, 5.792, 8.779], [0.396, 0.261, 6.132], [1.579, 3.967, 10.826], [0.853, 6.495, 11.723], [2.661, 4.949, 5.698], [9.754, 5.168, 9.072], [0.123, 4.007, 5.899], [7.048, 7.965, 14.159], [5.665, 3.881, 12.082], [5.57, 3.932, 16.138], [8.482, 0.359, 10.872], [7.172, 8.71, 6.58], [7.846, 2.63, 13.977], [2.72, 1.606, 10.759], [8.358, 9.813, 6.211], [4.127, 9.036, 6.087], [3.829, 6.07, 6.005], [2.122, 2.226, 5.704], [6.166, 6.85, 10.989], [4.369, 1.561, 10.69], [5.762, 9.239, 5.914], [9.603, 8.819, 9.521], [9.176, 8.512, 19.678], [5.726, 5.25, 20.343], [2.15, 0.557, 18.41], [3.895, 9.399, 23.058], [0.394, 5.517, 24.537], [2.142, 1.562, 24.161], [0.448, 4.943, 17.964], [7.391, 4.155, 23.068], [9.14, 6.483, 20.423], [2.144, 6.814, 24.166], [9.134, 5.565, 22.586], [7.396, 7.962, 24.592], [9.131, 0.314, 22.574], [0.393, 7.96, 24.588], [7.093, 6.826, 20.688], [0.393, 4.151, 23.063], [0.424, 10.042, 21.004], [9.931, 1.851, 19.776], [7.639, 6.246, 16.422], [5.646, 8.284, 22.777], [4.94, 7.409, 16.175], [2.142, 5.564, 22.582], [9.711, 3.232, 17.588], [0.091, 8.401, 18.19], [7.391, 2.71, 24.59], [7.393, 9.4, 23.058], [9.14, 3.038, 22.774], [2.239, 6.74, 20.597], [9.142, 8.284, 22.774], [0.392, 9.4, 23.059], [7.388, 0.268, 24.532], [9.783, 6.541, 18.394], [5.728, 8.288, 20.343], [7.479, 1.51, 20.336], [9.139, 1.564, 24.16], [5.641, 3.038, 22.776], [2.297, 10.366, 20.352], [5.644, 5.566, 22.584], [3.534, 1.564, 20.419], [4.312, 6.878, 20.685], [8.239, 3.232, 19.375], [0.457, 4.78, 15.843], [3.895, 0.265, 24.531], [2.145, 3.035, 22.771], [0.393, 2.708, 24.583], [9.054, 0.0, 20.326], [5.64, 0.315, 22.572], [3.894, 7.959, 24.588], [7.264, 4.093, 20.996], [2.143, 8.285, 22.774], [0.371, 6.955, 21.164], [5.645, 6.814, 24.17], [7.179, 9.613, 20.981], [5.8, 5.642, 17.176], [5.641, 1.56, 24.161], [7.014, 4.813, 18.621], [4.063, 4.146, 20.95], [0.385, 0.267, 24.53], [5.554, 0.908, 20.396], [1.576, 3.079, 18.414], [3.473, 3.318, 19.207], [7.193, 9.016, 16.516], [1.923, 8.476, 19.476], [9.724, 4.588, 19.823], [7.39, 5.518, 24.548], [9.142, 6.815, 24.17], [3.89, 2.707, 24.59], [3.893, 4.151, 23.064], [2.14, 0.312, 22.578], [5.302, 2.347, 18.852], [3.893, 5.517, 24.54], [3.338, 5.485, 15.914], [4.687, 9.409, 13.906], [3.33, 9.236, 16.731], [1.969, 5.299, 19.334], [2.899, 0.67, 16.559], [0.256, 1.721, 17.989], [6.013, 2.155, 16.828], [3.646, 2.4, 16.869], [2.155, 7.781, 14.485], [2.89, 7.291, 16.054], [4.517, 4.976, 18.587], [4.072, 9.554, 20.971], [5.55, 9.944, 18.959], [0.525, 7.988, 13.102], [5.773, 7.519, 18.452], [5.139, 0.417, 16.607], [6.958, 10.166, 12.824], [3.282, 1.019, 14.553], [6.874, 1.959, 15.106], [8.357, 7.613, 15.493], [9.557, 6.46, 14.326], [1.124, 1.202, 16.22], [3.518, 3.642, 14.932], [10.01, 10.419, 18.274], [4.453, 3.977, 13.128], [9.833, 8.458, 16.282], [5.504, 9.029, 17.17]]}, "structure_after_r2SCAN": {"cell_angstrom": [10.5, 10.5, 30.0], "elements": "O O Si O O O O Si O O O Si O O O Si O Si Si O O O O O O O Si O Si Si O O O Si O O Si O Si O Si O O O O Si O O Si O Si O O O O Si O O Si O O Si Si O O Si Si O Si Si O O O Hf O Hf O Hf Hf Hf Hf Hf O O O O O Hf O O O O O O O Hf O Hf O Hf O Hf O O Hf O Hf O Hf O O O Hf O O O O Hf O O O O O Hf O Hf Hf O O O Hf O Hf O O O O Hf O Hf O O O O O O O Ta Ta Ta O O Ta O O O Y O O O O O Ta O O Y O O O Ta", "tags": "01110110011110011111010011011001010100000110011000001100011110110000110111122212122222121112121122212221112212111122212212121121121111112222212111111111111111111111111111", "positions_angstrom": [[8.967, 6.445, 8.451], [7.617, 1.906, 17.601], [0.444, 4.871, 11.551], [5.048, 6.948, 9.803], [9.405, 0.626, 8.337], [9.503, 9.387, 12.916], [9.535, 4.808, 10.658], [9.169, 3.607, 6.582], [5.308, 5.463, 5.623], [1.554, 6.993, 17.139], [8.825, 1.445, 13.256], [8.501, 0.056, 12.475], [5.578, 7.946, 11.987], [7.286, 8.563, 8.214], [1.901, 3.538, 7.864], [3.756, 0.058, 13.239], [0.282, 4.28, 13.081], [2.036, 4.379, 9.28], [9.611, 10.414, 9.776], [2.747, 9.601, 9.991], [4.008, 9.13, 7.703], [3.627, 4.732, 9.429], [6.119, 5.39, 8.056], [0.86, 5.498, 9.124], [4.651, 0.73, 12.063], [6.17, 5.335, 11.485], [3.455, 10.267, 8.699], [6.994, 3.208, 12.698], [2.012, 0.171, 10.971], [6.698, 5.622, 6.504], [3.082, 10.198, 5.541], [0.481, 0.278, 10.567], [2.336, 0.606, 7.875], [6.106, 8.859, 13.185], [7.866, 4.524, 6.157], [8.727, 3.776, 14.59], [9.377, 0.523, 6.71], [7.292, 7.122, 6.148], [1.704, 3.716, 6.261], [3.676, 7.601, 5.408], [1.979, 0.696, 6.28], [2.314, 10.094, 12.501], [7.632, 7.349, 10.481], [3.804, 6.419, 7.588], [4.608, 0.813, 9.222], [10.015, 4.76, 14.454], [5.24, 2.918, 10.76], [8.884, 2.026, 6.257], [8.414, 7.812, 9.125], [9.402, 3.874, 8.167], [4.685, 5.792, 8.779], [0.396, 0.261, 6.132], [1.551, 3.901, 10.78], [0.879, 6.403, 11.726], [2.661, 4.949, 5.698], [9.754, 5.168, 9.072], [0.123, 4.007, 5.899], [7.056, 7.876, 14.037], [5.696, 3.877, 12.028], [5.586, 3.832, 16.038], [8.478, 0.309, 10.847], [7.172, 8.71, 6.58], [7.859, 2.581, 13.9], [2.738, 1.61, 10.764], [8.358, 9.813, 6.211], [4.127, 9.036, 6.087], [3.829, 6.07, 6.005], [2.122, 2.226, 5.704], [6.16, 6.861, 10.963], [4.385, 1.568, 10.674], [5.762, 9.239, 5.914], [9.627, 8.803, 9.499], [9.196, 8.405, 19.536], [5.76, 5.145, 20.204], [2.144, 0.412, 18.272], [3.931, 9.295, 22.909], [0.43, 5.414, 24.389], [2.178, 1.459, 24.013], [0.468, 4.829, 17.864], [7.427, 4.051, 22.919], [9.166, 6.389, 20.274], [2.18, 6.711, 24.017], [9.17, 5.462, 22.438], [7.432, 7.859, 24.444], [9.167, 0.211, 22.426], [0.429, 7.857, 24.44], [7.117, 6.728, 20.549], [0.429, 4.048, 22.915], [0.448, 9.934, 20.855], [9.943, 1.75, 19.634], [7.67, 6.179, 16.302], [5.682, 8.181, 22.628], [4.97, 7.308, 16.046], [2.178, 5.46, 22.434], [9.723, 3.141, 17.45], [0.133, 8.309, 18.063], [7.427, 2.606, 24.442], [7.429, 9.297, 22.91], [9.176, 2.935, 22.626], [2.276, 6.624, 20.464], [9.178, 8.181, 22.625], [0.428, 9.296, 22.911], [7.424, 0.164, 24.384], [9.83, 6.449, 18.256], [5.76, 8.19, 20.197], [7.507, 1.405, 20.194], [9.175, 1.461, 24.012], [5.678, 2.935, 22.628], [2.323, 10.258, 20.219], [5.681, 5.463, 22.436], [3.555, 1.459, 20.233], [4.342, 6.782, 20.55], [8.26, 3.126, 19.239], [0.475, 4.715, 15.754], [3.931, 0.161, 24.382], [2.181, 2.932, 22.623], [0.43, 2.604, 24.435], [9.08, -0.104, 20.173], [5.676, 0.212, 22.424], [3.93, 7.856, 24.44], [7.299, 3.992, 20.853], [2.18, 8.182, 22.625], [0.403, 6.842, 21.012], [5.681, 6.71, 24.022], [7.205, 9.515, 20.834], [5.839, 5.552, 17.05], [5.677, 1.457, 24.012], [7.058, 4.721, 18.482], [4.104, 4.035, 20.81], [0.421, 0.164, 24.382], [5.586, 0.813, 20.263], [1.578, 2.948, 18.309], [3.497, 3.231, 19.054], [7.205, 8.947, 16.377], [1.965, 8.368, 19.369], [9.764, 4.482, 19.684], [7.426, 5.414, 24.4], [9.178, 6.712, 24.021], [3.926, 2.604, 24.442], [3.929, 4.048, 22.916], [2.176, 0.209, 22.43], [5.375, 2.289, 18.742], [3.929, 5.414, 24.391], [3.344, 5.382, 15.798], [4.705, 9.393, 13.872], [3.378, 9.146, 16.595], [2.019, 5.184, 19.194], [2.93, 0.584, 16.478], [0.256, 1.619, 17.835], [6.051, 2.064, 16.734], [3.653, 2.323, 16.836], [2.201, 7.713, 14.355], [2.932, 7.195, 15.916], [4.556, 4.888, 18.448], [4.112, 9.468, 20.827], [5.582, 9.853, 18.821], [0.521, 7.921, 13.059], [5.806, 7.424, 18.313], [5.144, 0.346, 16.495], [6.969, 10.147, 12.808], [3.328, 1.031, 14.48], [6.879, 1.874, 14.991], [8.364, 7.558, 15.38], [9.567, 6.374, 14.222], [1.156, 1.111, 16.094], [3.547, 3.531, 14.841], [10.011, 10.315, 18.132], [4.478, 3.958, 13.062], [9.865, 8.372, 16.156], [5.514, 8.941, 17.043]]}, "run_times": ["melt and quench of 2 cells with the learned potential PET-MAD, 64 runs (170 atoms): 2,291 to 6,774 s each on 4 vCPUs (AMD EPYC, Intel Xeon).", "r²SCAN relaxation, 128 runs (170 atoms): 118 to 1,296 s each on 16 vCPUs (AMD EPYC, Intel Xeon).", "HSE06 single point, 4 runs (170 atoms): 442 to 1,157 s each on 16 vCPUs (AMD EPYC)."]}